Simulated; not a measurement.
{"formula": "Ba2Au5Ga5", "space_group": "Amm2", "property": "plasma frequency and Fermi velocity", "method": {"name": "r²SCAN", "program": "The DFT code and BoltzTraP2 26.3.1", "known_error": "In our tests on 28 metals, its plasma frequencies missed the measured ones by 13% in the median and were mostly too high, most of all in the magnets Fe and FeSn, at 1.7 and 2.6 times the measured."}, "notes": ["BoltzTraP2 interpolated the bands from 336 irreducible k-points. The sums over the Fermi surface are at 300 K, without spin–orbit coupling. The plasma frequency is Drude's, unscreened. All electrons are taken to have one mean free path λ, which isn't calculated. Correlations that make electrons heavier are left out."], "structure": {"cell": {"a": 5.666, "b": 10.836, "c": 8.483}, "sites": [["Ba", "2a", 0, 0, 0], ["Ba", "2b", 0.5, 0, 0.345], ["Au", "2a", 0, 0, 0.5971], ["Au", "4d", 0, 0.1901, 0.3678], ["Au", "4e", 0.5, 0.1865, 0.9502], ["Ga", "2b", 0.5, 0, 0.7579], ["Ga", "8f", 0.2497, 0.2014, 0.6586]], "relaxed_in": "r²SCAN", "starting_structure": "a calculated one, made by putting other elements into a structure from the Materials Project or the Crystallography Open Database and relaxing it with the learned potential PET-OMat"}, "values": {"plasma_frequency_eV": 2.97, "rms_fermi_velocity_1e5_m_per_s": 5.16, "resistivity_times_mean_free_path_1e-16_ohm_m2": 31.9, "lowest_plasma_frequency_eV": 2.66, "highest_plasma_frequency_eV": 3.31, "resistivity_times_mean_free_path_along_best_axis_1e-16_ohm_m2": 26.4, "resistivity_times_mean_free_path_along_worst_axis_1e-16_ohm_m2": 39.2}, "ground_state": {"method": "r²SCAN", "program": "dft", "energy_above_hull_meV_per_atom": 2, "magnetic_order": "none"}, "notes_on_the_results": {"notes": ["The plasma frequency is 3.31 eV along b, 2.89 along a and 2.66 along c, with a root mean square of 2.97. On their own k-mesh, these sums have 0.27 states per eV and atom at the Fermi level.", "The resistivity times λ is 26.4 × 10⁻¹⁶ Ω m² along b, 32.5 along a and 39.2 along c, with a harmonic mean of 31.9."]}, "run_times": {"this_property": ["r²SCAN single point with band energies, 5 runs (12 atoms, 180 k-points): from 17 s (bands at 58 k-points) to 65 s (bands at 320 k-points) on 16 vCPUs (AMD EPYC), summing to 3.1 min.", "BoltzTraP2, band interpolation and Boltzmann transport, 3 runs (12 atoms, 5 bands): from 3 s (58 irreducible k-points) to 4 s (336 irreducible k-points) on 4 vCPUs (Intel Xeon), summing to 11 s.", "Together these used 51 vCPU-minutes."]}}